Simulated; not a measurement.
{"formula": "Zr2N2Se", "space_group": "P6_3/mmc", "property": "point defect", "of": {"defect": "C on N's site"}, "method": {"name": "HSE06 supercell at one k-point, with the atoms held where r²SCAN left them after a search in PBEsol, and corrected for its size", "program": "VASP 6.6.1, with our DFT code for the band gap and the permittivities, and pydefect 0.10.1 for the correction"}, "notes": ["Charges from +3 to −1 were calculated, in a supercell of 70 atoms whose images lie 9.7 Å apart. There, at one mean-value k-point, away from Γ, VASP relaxed 14 defect structures with PBEsol, and then, with r²SCAN, the best at each charge that the defect held. A relaxation stops, often at its first step in the second functional, once it is predicted to gain under 4 meV more in the first or 8 meV in the second, and that gain is counted. One that runs out of steps may have up to 50 meV left. The size correction (after Kumagai and Oba) uses a static permittivity of 21 to 28 by axis.", "Only the nearest neighbours are listed, so longer bonds may be left out."], "caution": "Some of these results are doubtful; see the notes after them.", "structure": {"cell": {"a": 3.653, "c": 13.259}, "sites": [["Zr", "4f", "1/3", "2/3", 0.0982], ["N", "4f", "1/3", "2/3", 0.5658], ["Se", "2b", 0, 0, 0.25]], "relaxed_in": "r²SCAN", "starting_structure": "a calculated one from the Materials Project"}, "values": {"host_band_gap_eV": 1.16, "stable_charges": null, "transition_levels": [{"charges": "+3/+2", "above_valence_band_eV": 0.1, "below_conduction_band_eV": 1.06}, {"charges": "+2/-1", "above_valence_band_eV": null, "below_conduction_band_eV": null}]}, "ground_state": {"method": "r²SCAN", "program": "our DFT code", "energy_above_hull_meV_per_atom": 0, "magnetic_order": "none"}, "notes_on_the_results": {"notes": ["VASP then ran HSE06 on five of the defect's structures and on the perfect cell, with the atoms held. Those are the states that were stable in r²SCAN or might become so, and the hybrid hasn't tested any other charge. The valence-band top is the perfect cell's highest level, moved by r²SCAN's step from its k-point to the true top, and the gap of 1.2 eV is HSE06's by our DFT code.", "The study in r²SCAN has these doubts. The closed shell at a charge of +1 came out unstable beside a stable open one, from whose structure it wasn't started. So a lower form or spin of it may have been missed, and its energy and levels aren't settled. The hybrid ran only on its structures, so a level beside a charge of +1 isn't settled here either.", "As the Fermi level rises through the gap, the defect's charge seems to go from +3 to +2, then −1. (+3/+2) lies 0.10 eV above the valence-band top and 1.06 eV below the conduction-band bottom. (+2/−1) isn't settled, and came out 0.22 eV above the valence-band top and 0.94 eV below the conduction-band bottom. It takes more than one electron at once (negative U), and there the charge +1 lies 0.24 eV higher and 0 lies 0.05 eV higher.", "Counting from the valence-band top, the study from r²SCAN's energies, in the same gap, has (+3/+2) at 0.06 eV; (+2/0) at 0.12 eV; (0/−1) at 0.27 eV. Not all of that study's levels are settled.", "At a charge of −1, it has 4 Zr at 2.16 Å, where N had 4 Zr at 2.16 Å. At a charge of +2, with one unpaired electron and 58% of the atoms' spin on one C and one N, it has 1 N at 1.42 Å and 2 Zr at 2.17 to 2.22 Å, where N had 4 Zr at 2.16 Å (of which 2 Zr are now 2.50 to 2.53 Å away), and lies 0.6 Å off the site. At a charge of +3, it has 1 N at 1.32 Å and 2 Zr at 2.22 Å, where N had 4 Zr at 2.16 Å (of which 2 Zr are now 2.61 to 2.64 Å away), and lies 0.7 Å off the site, and one N atom has moved 0.7 Å towards the defect's site.", "That near the valence-band top, and at so high a charge, (+3/+2) and (+2/−1) may not lie in the gap at all, given the error of the correction for the cell's size.", "The remaining notes are on the crystal's structure and ground state.", "Learned potentials relaxed some other structures of this formula and put them higher, and DFT didn't calculate them, so one may still be lower.", "At its size, the gap in r²SCAN is typically 20 to 40% too narrow, by our tests, and can be under half the real one."], "on_the_method": {"known_error": "Only two deep acceptors' levels were checked, which were 0.06 and 0.13 eV deeper than measured."}}, "run_times": {"this_property": ["Our DFT code, r²SCAN single point (10 atoms, 98 k-points): 6 s on 4 vCPUs (Intel Xeon Platinum 8488C).", "Our DFT code, HSE06 single point with band energies (10 atoms, 128 k-points, bands at 1 k-point): 42 s on 16 vCPUs (Intel Xeon).", "Our DFT code, r²SCAN single point with band energies (10 atoms, 192 k-points, bands at 4 k-points): 6 s on 4 vCPUs (Intel Xeon).", "Our DFT code, r²SCAN DFPT Γ-point phonons, permittivity and Born charges with their ground state (10 atoms, 128 k-points, further k-points of its own for the field's response): 19 s on 16 vCPUs (AMD EPYC).", "pydefect, finite-size charge corrections, 20 runs: 2 to 3 s each on 4 vCPUs (AMD EPYC), summing to 49 s.", "Its runs, timed or not, include those on the perfect crystal, and the semilocal search for the defect's structures."]}}